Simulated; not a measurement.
{"formula": "AgMgGaSe3", "space_group": "Cm", "property": "point defect", "of": {"defect": "interstitial H"}, "method": {"name": "HSE06 supercell at one k-point, with the atoms held where r²SCAN+rVV10 left them after a search in PBEsol, and corrected for its size", "program": "VASP 6.6.1, with our DFT code for the band gap and the permittivities, and pydefect 0.10.1 for the correction", "known_error": "Hydrogen's levels were 0.09 eV from measured ones on average in eight semiconductors."}, "notes": ["Charges from +1 to −1 were calculated, in a supercell of 48 atoms whose images lie 10.1 Å apart. There, at one mean-value k-point, away from Γ, VASP relaxed twelve defect structures with PBEsol, and then, with r²SCAN+rVV10, the best at each charge that the defect held. A relaxation stops, often at its first step in the second functional, once it is predicted to gain under 4 meV more in the first or 8 meV in the second, and that gain is counted. One that runs out of steps may have up to 50 meV left. The size correction (after Kumagai and Oba) uses a static permittivity of 8.3 to 9.9 by axis.", "Only its likeliest places were calculated, so a lower one may have been missed. Only the nearest neighbours are listed, so longer bonds may be left out.", "The remaining notes are on the crystal's structure and ground state.", "r²SCAN+rVV10 puts Cu's and Ag's filled d levels too high, so such a compound's gap is typically 0.6 to 1.1 eV too narrow, and can close."], "structure": {"cell": {"a": 13.7, "b": 4.051, "c": 6.013, "beta": 115.65}, "sites": [["Ag", "2a", 0, 0, 0], ["Mg", "2a", 0.3271, 0, 0.3167], ["Ga", "2a", 0.6588, 0, 0.6695], ["Se", "2a", 0.1665, 0, 0.4377], ["Se", "2a", 0.4977, 0, 0.7179], ["Se", "2a", 0.8182, 0, 0.0538]], "relaxed_in": "r²SCAN+rVV10", "starting_structure": "a calculated one, made by putting other elements into a structure from the Materials Project or the Crystallography Open Database and relaxing it with the learned potential PET-OMat"}, "values": {"host_band_gap_eV": 1.3, "stable_charges": [1, -1], "transition_levels": [{"charges": "+1/-1", "above_valence_band_eV": 1.09, "below_conduction_band_eV": 0.21}]}, "ground_state": {"method": "r²SCAN+rVV10", "program": "our DFT code", "energy_above_hull_meV_per_atom": 37, "magnetic_order": "none"}, "notes_on_the_results": {"notes": ["VASP then ran HSE06 on three of the defect's structures and on the perfect cell, with the atoms held. Those are the states that were stable in r²SCAN or might become so, and the hybrid hasn't tested any other charge. The valence-band top is the perfect cell's highest level, moved by r²SCAN's step from its k-point to the true top, and the gap of 1.3 eV is HSE06's by our DFT code.", "As the Fermi level rises through the gap, the defect's charge goes from +1 to −1. (+1/−1) lies 1.09 eV above the valence-band top and 0.21 eV below the conduction-band bottom. It takes more than one electron at once (negative U), and there the charge 0 lies 0.18 eV higher by a hydrogen-like estimate.", "Counting from the valence-band top, the study from r²SCAN+rVV10's energies, in the same gap, has (+1/−1) at 0.95 eV.", "At a charge of +1, it has 1 Se at 1.51 Å, and one Ag atom has moved 0.8 Å away from it. At a charge of −1, it has 1 Ga at 1.61 Å and 1 Mg at 2.06 Å, and one Ga atom has moved 1.0 Å towards it."]}, "run_times": {"this_property": ["Our DFT code, r²SCAN single point, 2 runs (6 atoms): 11 s (64 k-points) and 38 s (243 k-points) on 4 vCPUs (Intel Xeon).", "Our DFT code, r²SCAN single point with band energies, 3 runs (6 atoms): from 9 s (135 k-points, bands at 4 k-points) to 66 s (144 k-points, bands at 283 k-points) on 4 vCPUs, summing to 85 s.", "Our DFT code, HSE06 single point with band energies (6 atoms, 135 k-points, bands at 2 k-points): 62 s on 16 vCPUs (AMD EPYC).", "Our DFT code, r²SCAN DFPT Γ-point phonons, permittivity and Born charges with their ground state (6 atoms, 144 k-points, further k-points of its own for the field's response): 1.7 min on 4 vCPUs (AMD EPYC 9R45).", "pydefect, finite-size charge corrections, 18 runs: 2 to 4 s each on 4 vCPUs, summing to 43 s.", "Its runs, timed or not, include those on the perfect crystal, and the semilocal search for the defect's structures."]}}